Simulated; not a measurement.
{"formula": "C10H8F2O2", "space_group": "P1", "property": "band gap", "method": {"name": "HSE06, without phonons or spin–orbit coupling, but for the values that name the coupling", "program": "dft", "known_error": "In our tests on crystals of molecules or rare-gas atoms, HSE06's gap was 2 to 4.6 eV narrower than our G₀W₀'s and 3.8 narrower than one measured band gap, though 0.3 above one edge of absorption."}, "notes": ["HSE06's band edges were sought on its k-mesh, at points where the ground state's bands lie at or near their edges, and where its own levels pointed to a narrower gap. So a place that symmetry doesn't fix is usually taken from those bands, and is only rough.", "Coordinates of k are in the reciprocal axes of the conventional cell."], "structure": {"cell": {"a": 5.335, "b": 8.358, "c": 9.806, "alpha": 71.27, "beta": 75.35, "gamma": 77.57}, "sites": [["C", "1a", 0, 0, 0], ["C", "1a", 0.0008, 0.6644, 0.1759], ["C", "1a", 0.1518, 0.7718, 0.1897], ["C", "1a", 0.1569, 0.9393, 0.1042], ["C", "1a", 0.3975, 0.1997, 0.498], ["C", "1a", 0.4026, 0.7774, 0.7602], ["C", "1a", 0.386, 0.6034, 0.626], ["C", "1a", 0.4413, 0.0309, 0.5808], ["C", "1a", 0.5617, 0.311, 0.9899], ["C", "1a", 0.5974, 0.2746, 0.3911], ["C", "1a", 0.6796, 0.7612, 0.6628], ["C", "1a", 0.6884, 0.9358, 0.557], ["C", "1a", 0.676, 0.6185, 0.5946], ["C", "1a", 0.7402, 0.1535, 0.8226], ["C", "1a", 0.8528, 0.3209, 0.9527], ["C", "1a", 0.84, 0.1751, 0.3714], ["C", "1a", 0.8412, 0.8976, 0.9848], ["C", "1a", 0.8436, 0.7303, 0.0717], ["C", "1a", 0.8921, 0.0061, 0.4513], ["C", "1a", 0.965, 0.1703, 0.8881], ["H", "1a", 0.0064, 0.5333, 0.2433], ["H", "1a", 0.0868, 0.9356, 0.4319], ["H", "1a", 0.1453, 0.1917, 0.8073], ["H", "1a", 0.2812, 0.0172, 0.118], ["H", "1a", 0.2879, 0.6919, 0.5395], ["H", "1a", 0.3469, 0.4747, 0.6446], ["H", "1a", 0.3907, 0.777, 0.8727], ["H", "1a", 0.4345, 0.4317, 0.9908], ["H", "1a", 0.5082, 0.2155, 0.0952], ["H", "1a", 0.5627, 0.4066, 0.3268], ["H", "1a", 0.7613, 0.6504, 0.4774], ["H", "1a", 0.7849, 0.499, 0.6494], ["H", "1a", 0.7715, 0.1822, 0.7036], ["H", "1a", 0.8325, 0.7278, 0.7271], ["H", "1a", 0.896, 0.4407, 0.8707], ["H", "1a", 0.9325, 0.3101, 0.0475], ["O", "1a", 0.2637, 0.9455, 0.6892], ["O", "1a", 0.2784, 0.648, 0.7618], ["O", "1a", 0.5181, 0.2594, 0.8714], ["O", "1a", 0.6979, 0.9749, 0.879], ["F", "1a", 0.0394, 0.2478, 0.2703], ["F", "1a", 0.1603, 0.2945, 0.5219], ["F", "1a", 0.3038, 0.7077, 0.2927], ["F", "1a", 0.6927, 0.6304, 0.0551]], "relaxed_in": "r²SCAN+rVV10", "starting_structure": "a measured one from the Crystallography Open Database"}, "values": {"band_gap_eV": 4.61, "gap_type": "indirect", "valence_top_at": "zone-boundary point k = (0, 0.5, 0.5)", "conduction_bottom_at": "zone-boundary point k = (0.5, 0.5, 0.5)", "least_direct_gap_eV": 4.74, "least_direct_gap_at": "near k = (0.45, 0.53, 0.62)", "band_gap_with_spin_orbit_eV": 4.61}, "ground_state": {"method": "r²SCAN+rVV10", "program": "dft", "energy_above_hull_meV_per_atom": 288, "band_gap_eV": 3.74, "magnetic_order": "none"}, "notes_on_the_results": {"notes": ["Spin–orbit coupling doesn't change the gap in r²SCAN on this structure, and so is taken not to change HSE06's.", "The remaining notes are on the crystal's structure and ground state.", "Its volume ends 8% smaller than in the measured structure from which it began. The calculation leaves out thermal and zero-point expansion."]}, "run_times": {"this_property": ["HSE06 single point with band energies (44 atoms, 18 k-points, bands at 7 k-points): 23 s on 16 vCPUs (AMD EPYC).", "r²SCAN single point, 2 runs (44 atoms): 6 s (30 k-points) and 25 s (105 k-points) on 16 vCPUs.", "r²SCAN single point with band energies, 3 runs (44 atoms, 30 k-points): from 6 s (bands at 15 k-points) to 22 s (bands at 114 k-points) on 16 vCPUs, summing to 42 s.", "r²SCAN+SOC single point with band energies (44 atoms, 30 k-points, with a search for the band edges over many further k-points): 63 s on 16 vCPUs (AMD EPYC).", "Together these used 42 vCPU-minutes.", "Of these, the runs added for a study of the band edges with spin–orbit coupling (methods run: r²SCAN, r²SCAN+SOC) used 36 vCPU-minutes.", "A calculation may also rest on runs that weren't added for it."]}}